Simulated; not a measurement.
{"formula": "Ca3Zn2Si3", "space_group": "Cmcm", "property": "electric field gradients and quadrupole couplings", "method": {"name": "r²SCAN", "program": "dft", "known_error": "In our tests on 74 crystals, 83 quadrupole couplings of various elements lay typically 10% from the measured ones, and within 25% four times in five, though small ones can be far off."}, "notes": ["The gradients are for atoms at rest. Vzz is the tensor's principal value of largest size. A coupling is the size of eQVzz/h, for the isotope's tabulated quadrupole moment Q (Stone, IAEA, INDC(NDS)-0833, 2021). A site's number counts its element's sites in the structure's order."], "caution": "Some of these results are doubtful; see the notes after them.", "structure": {"cell": {"a": 4.206, "b": 11.003, "c": 15.079}, "sites": [["Ca", "4c", 0, 0.0611, 0.25], ["Ca", "8f", 0, 0.3548, 0.0992], ["Zn", "8f", 0, 0.3558, 0.617], ["Si", "4c", 0, 0.7757, 0.25], ["Si", "8f", 0, 0.0766, 0.0537]], "relaxed_in": "r²SCAN", "starting_structure": "a calculated one from the Alexandria database"}, "values": {"sites": {"Ca1": {"Vzz_1e21_V_per_m2": -2.07, "asymmetry": 0.6, "isotope": "43Ca", "quadrupole_coupling_size_MHz": 2.04, "highest_NQR_line_MHz": 0.421}, "Ca2": {"Vzz_1e21_V_per_m2": -0.38, "asymmetry": 0.41, "isotope": "43Ca", "quadrupole_coupling_size_MHz": 0.375, "highest_NQR_line_MHz": 0.079}, "Zn": {"Vzz_1e21_V_per_m2": 8.15, "asymmetry": 0.07, "Vzz_axis": "at 89° to its shortest bond (to Si)", "isotope": "67Zn", "quadrupole_coupling_size_MHz": 24.0, "highest_NQR_line_MHz": 7.2}, "Si1": {"Vzz_1e21_V_per_m2": -0.87, "asymmetry": 0.75}, "Si2": {"Vzz_1e21_V_per_m2": -0.99, "asymmetry": 0.65}}}, "ground_state": {"method": "r²SCAN", "program": "dft", "energy_above_hull_meV_per_atom": 69, "magnetic_order": "none"}, "notes_on_the_results": {"notes": ["Among the atoms of Zn, Vzz lies along 2 different directions.", "At Ca1, Ca2, Si1 and Si2, a coarser mesh of k-points may change the gradient by up to a quarter, or by 0.04 × 10²¹ V/m² where it is small."]}, "run_times": {"this_property": ["r²SCAN single point with electric field gradients, 2 runs (16 atoms): 5 s (288 k-points) and 23 s (576 k-points) on 16 vCPUs."]}}